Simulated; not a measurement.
{"formula": "Sc3InS6", "space_group": "R3", "property": "spontaneous polarisation and its reversal", "method": {"name": "r²SCAN, by the Berry phase along a path from a relaxed non-polar structure, at 0 K", "program": "The DFT code, with our own scripts for that structure, the path, the branch and the barrier", "known_error": "In our tests on 22 ferroelectric phases, the polarisation at 0 K was typically 28% from the one measured at finite temperature and usually too high, by half or more in all five with barriers under 5 meV per atom. At worst it was 6.6 times the measured one in SrBi₂Ta₂O₉ and 3.5 times in Sn₂P₂S₆, or 1.9 and 2.3 times other published values, which we took up only after seeing those misses. No measurement tests the barrier or the field."}, "notes": ["The polarisation is the change from the reference, a non-polar structure halfway to the reversed crystal, on the one branch that the Berry phase follows over 7 points of a path from there to the crystal, which are interpolated and not relaxed. It is the charge that this route carries, and one that moves other atoms, or turns whole molecules, can give another size or the opposite sign.", "The reference was relaxed with its symmetry held, and is given with its own axes, origin and order of sites.", "The shifts of the crystal's sites run from the reference to the crystal, and are measured from the mean of the S atoms.", "The reference is the top of the path. Another route could be easier.", "The ideal field comes from the path's steepest slope of the energy against the polarisation, with the whole crystal turning over at once. Real crystals switch at far lower fields, by moving the walls between domains, if they don't break down first.", "The search went on to far references, which take a large shear, or a shift of over 1.2 Å for some atom or 0.56 Å as a root mean square.", "Of three far references that were found, DFT was given only the two that a learned potential, PET-OMat, chose after relaxing each itself. No value here is the potential's.", "The remaining notes are on the crystal's structure and ground state.", "The gap in r²SCAN is typically 20 to 30% too narrow, by our tests."], "structure": {"cell": {"a": 6.495, "c": 17.626}, "sites": [["Sc", "3a", 0, 0, 0], ["Sc", "3a", 0, 0, 0.1958], ["Sc", "3a", 0, 0, 0.5049], ["In", "3a", 0, 0, 0.7017], ["S", "9b", 0.0015, 0.69, 0.5972], ["S", "9b", 0.0107, 0.3102, 0.0975]], "relaxed_in": "r²SCAN", "starting_structure": "a calculated one from the Alexandria database"}, "values": {"spontaneous_polarisation_μC_per_cm2": 60.1, "switching_barrier_upper_bound_meV_per_atom": 151, "polar_well_depth_upper_bound_meV_per_atom": 151, "ideal_switching_field_upper_bound_MV_per_cm": 29.8, "its_components_along_the_axes_μC_per_cm2": {"c": -60.1}, "quanta_between_branches_μC_per_cm2": {"c": 132}, "shifts_along_the_polarisation_Å": {"Sc1": 0.2, "Sc2": 1.2, "Sc3": 0.21, "In": 1.1, "S1": 0.0, "S2": 0.0}, "reference_band_gap_eV": 1.51, "reference_energy_above_the_crystal_meV_per_atom": 151, "reference_structure": {"space_group": "R32", "cell": {"a": 6.66, "c": 17.216}, "sites": [["Sc", "3a", 0, 0, 0], ["Sc", "6c", 0, 0, 0.2527], ["In", "3b", 0, 0, 0.5], ["S", "9d", 0.635, 0, 0], ["S", "9e", 0.3652, 0, 0.5]]}}, "ground_state": {"method": "r²SCAN", "program": "dft", "energy_above_hull_meV_per_atom": 45, "magnetic_order": "none"}, "notes_on_the_results": {"notes": ["The path has a gap at every point that was calculated.", "A far one, in space group C2/m, lies 321 meV per atom above the crystal. It gives no polarisation, since it has no gap, or one under 0.15 eV, in r²SCAN (whose gaps are usually too narrow).", "A far one, in space group R-3m, lies 837 meV per atom above the crystal. It gives no polarisation, since it has no gap, or one under 0.15 eV, in r²SCAN (whose gaps are usually too narrow)."]}, "run_times": {"this_property": ["r²SCAN relaxation, 3 runs (10 atoms, 50 k-points): from 12 s (6 steps) to 15 s (10 steps) on 4 vCPUs (AMD EPYC), summing to 41 s.", "r²SCAN relaxation, 6 runs (10 atoms): from 7 s (243 k-points, 6 steps) to 19 s (8×8×8 k-mesh, 2 steps) on 16 vCPUs (AMD EPYC), summing to 87 s.", "r²SCAN single point, 2 runs (10 atoms): 9 s (200 k-points) and 15 s (6×6×6 k-mesh) on 4 vCPUs (AMD EPYC).", "r²SCAN single point with band energies, 2 runs (10 atoms, 50 k-points): 8 s (bands at 16 k-points) and 14 s (bands at 50 k-points) on 4 vCPUs (AMD EPYC).", "r²SCAN single point with Berry-phase polarisation, 7 runs (10 atoms, 5×5×5 k-mesh): 20 to 26 s each on 4 vCPUs (AMD EPYC), summing to 2.8 min.", "The learned potential PET-OMat, screening of polarisation-switching paths (10 atoms, 3 paths): 15 s on 4 vCPUs (AMD EPYC).", "Together these used 41 vCPU-minutes."]}}